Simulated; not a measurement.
{"formula": "Sc2Ir3Zn", "space_group": "P-3m1", "property": "relaxed structure and formation energy", "method": {"name": "r²SCAN", "program": "our DFT code", "known_error": "On alloys and other crystals with few anions or none in our tests, it missed measured formation enthalpies by 0.05 eV per atom and volumes by 1.5% on average. Its competing phases and elements may have used any of our builds. Put on one zero, their energies agreed within 0.13 meV per atom in nine of ten, but about one magnetic run in fifty ended in another state."}, "notes": ["A learned potential took the relaxation's first steps, and DFT finished it. No distortion of lower symmetry was looked for, except any that an order of spins or orbitals brings, so the crystal may be unstable against one.", "The hull is built from a list of measured and predicted phases of these elements, in the same method. Most of those were relaxed by a learned potential and then loosely by DFT, which in a few left the potential's cell as it was.", "In our tests the cohesive energies of 22 transition metals missed by 0.4 eV per atom on average, and a compound carries its elements' errors in proportion.", "The states at the Fermi level are averaged over about 0.1 eV.", "A label such as Ir1 counts that element's sites, in the structure's order.", "The formation energy is relative to hcp Sc (ferromagnetic in r²SCAN, unlike the real metal; the moments lower that metal by about 40 meV per Sc atom), fcc Ir and hcp Zn.", "Our list of phases has no other structure of this formula, so none was compared."], "structure": {"cell": {"a": 4.459, "c": 5.392}, "sites": [["Sc", "2d", "1/3", "2/3", 0.1796], ["Ir", "1a", 0, 0, 0], ["Ir", "2d", "1/3", "2/3", 0.67], ["Zn", "1b", 0, 0, 0.5]], "relaxed_in": "r²SCAN", "before_relaxation": {"source": "a guess, made by putting other elements into another crystal's structure, and relaxing or resizing it with learned potentials", "space_group": "P-3m1", "cell": {"a": 4.446, "c": 5.412}, "sites": [["Sc", "2d", "1/3", "2/3", 0.1787], ["Ir", "1a", 0, 0, 0], ["Ir", "2d", "1/3", "2/3", 0.6672], ["Zn", "1b", 0, 0, 0.5]]}}, "values": {"formation_energy_eV_per_atom": -0.836, "energy_above_hull_meV_per_atom": 13, "cohesive_energy_eV_per_atom": 5.99, "band_gap_eV": 0.0, "states_at_fermi_level_per_eV_per_atom": 0.3, "unenhanced_sommerfeld_coefficient_mJ_per_K2_per_mol_of_atoms": 0.71, "density_g_per_cm3": 13.09, "volume_Å3_per_atom": 15.48, "magnetic_order": "none", "formation_energy_with_spin_orbit_eV_per_atom": -0.813, "band_gap_with_spin_orbit_eV": 0.0, "states_at_fermi_level_with_spin_orbit_per_eV_per_atom": 0.28, "dimensions_of_bonding": 3, "is_polar": false, "nearest_neighbours_Å": {"Sc–Ir": 2.64, "Ir–Zn": 2.7}, "neighbours": {"Sc": "8 Ir (1 at 2.64, 3 at 2.70 and 4 at 2.75 Å), 3 Zn at 3.10 Å and 3 Sc at 3.22 Å", "Ir1": "2 Zn at 2.70 Å, 6 Sc at 2.75 Å and 6 Ir at 3.13 Å", "Ir2": "5 Sc (1 at 2.64, 3 at 2.70 and 1 at 2.75 Å), 3 Zn at 2.73 Å and 6 Ir (3 at 3.13 and 3 at 3.16 Å)", "Zn": "8 Ir (2 at 2.70 and 6 at 2.73 Å) and 6 Sc at 3.10 Å"}, "lowest_mixture_of_other_formulas": [{"formula": "ScIr", "space_group": "Pm-3m", "share_of_atoms": 0.481, "formation_energy_eV_per_atom": -1.122, "structure_is_from": "the Materials Project"}, {"formula": "ScIr2", "space_group": "P6_3/mmc", "share_of_atoms": 0.278, "formation_energy_eV_per_atom": -0.848, "structure_is_from": "OQMD"}, {"formula": "Ir4Zn9", "space_group": "I4/mmm", "share_of_atoms": 0.241, "formation_energy_eV_per_atom": -0.305, "structure_is_from": "our own calculations"}], "energy_above_that_mixture_meV_per_atom": 13}, "notes_on_the_results": {"notes": ["The values with spin–orbit coupling rest on a further run, with no atom moved. All the others leave it out. In our tests on six compounds, our DFT code and VASP differed by 0.01 eV per atom on average in the coupling's effect on the formation energy. The coupling's change in the states at the Fermi level is only rough, above all near a band's edge, since its tetrahedra aren't corrected for the bands' curvature.", "Spin–orbit coupling's change in the crystal's energy is from a second pair of runs, with it and without it, on a k-mesh about twice as fine as usual for those. On the usual one, the run without it missed the ground state's energy by 24 meV per atom, and on the finer one by 1. The coupling's change in the formation energy differs by 11 meV per atom between the two meshes, and no finer one was tried. Its other changes are from the first pair.", "The ScIr₂ in the mixture lies 37 meV per atom below a measured form, which is in space group Fd-3m (COD 2310175).", "The relaxed crystal is itself among the listed phases, one built by analogy with a form of Sc₂Rh₃Zn.", "No lower state came from starting with parallel spins."]}, "run_times": {"relaxation_and_ground_state": ["The learned potential PET-MAD, first guess at the structure, which DFT may not use (6 atoms): 14 s on 4 vCPUs (AMD EPYC).", "Our DFT code, r²SCAN single point, 5 runs (6 atoms): from 6 s (448 k-points, light settings) to 11 s (972 k-points) on 4 vCPUs (AMD EPYC), summing to 43 s.", "Our DFT code, r²SCAN relaxation (6 atoms, 525 k-points, 5 steps): 13 s on 4 vCPUs (AMD EPYC).", "Our DFT code, r²SCAN single point with band energies (6 atoms, 486 k-points, bands at 231 k-points): 15 s on 4 vCPUs (AMD EPYC).", "Our DFT code, r²SCAN single point with density of states (6 atoms, 243 k-points, 1,944-point k-mesh for the density of states): 14 s on 4 vCPUs (AMD EPYC).", "Our DFT code, r²SCAN+SOC single point with density of states (6 atoms, 243 k-points, 1,944-point k-mesh for the density of states): 10 s on 16 vCPUs (AMD EPYC).", "Our DFT code, r²SCAN single point with density of states (6 atoms, 1,859 k-points): 47 s on 4 vCPUs (Intel Xeon).", "Our DFT code, r²SCAN+SOC single point with density of states (6 atoms, 1,859 k-points): 5.7 min on 4 vCPUs (Intel Xeon).", "Together these used 35 vCPU-minutes."]}}